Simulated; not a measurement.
{"material": "β-Al₁.₅In₀.₂₅Ga₀.₂₅O₃/β-Al₁.₅Ga₀.₅O₃ on β-Al₁.₅Ga₀.₅O₃(−201)", "family": "junctions of β-Ga₂O₃'s alloys", "design": {"substrate": "beta-Al1.5Ga0.5O3", "face": "-201", "first": "beta-Al1.5In0.25Ga0.25O3", "second": "beta-Al1.5Ga0.5O3"}, "junction": "β-Al₁.₅In₀.₂₅Ga₀.₂₅O₃/β-Al₁.₅Ga₀.₅O₃ on β-Al₁.₅Ga₀.₅O₃(−201)", "structure": "β-gallia", "substrate": "β-Al₁.₅Ga₀.₅O₃", "face": "(−201)", "method": {"program": "dft", "version": "0.2.0 for most permittivities and relaxations of superlattices", "settings": "PAW at 520 eV. Each layer is relaxed in r²SCAN as a strained bulk crystal. Its band edges are those of a dielectric-dependent hybrid, which is PBE0 with its share of exact exchange set once to the inverse of the layer's electronic permittivity in r²SCAN. r²SCAN adds the shifts from a finer k-mesh and from spin–orbit coupling. The potentials at the atoms of an r²SCAN superlattice line up the two layers, whose middles are held while the interfaces relax, and the barriers are the mean of its two interfaces'."}, "check_against_measurements": {"summary": "The barrier for electrons was compared with 10 measured junctions of β-(Al,Ga)₂O₃ on β-Ga₂O₃ (Bhuiyan et al., 2020, 2021 and 2023; Wakabayashi et al., 2018), each a valence offset from photoemission plus measured gaps, with up to 52% Al, which was rounded to eighths. Its mean error was 0.07 eV in a value and 0.12 eV in a change between two junctions, but nine of the ten come from one laboratory and are uncertain by 0.15 to 0.2 eV, and four are on (100), which isn't offered here since its calculated value depends by up to 0.2 eV on where the alloy's cell is cut. The barrier for holes, on which the type of alignment rests, failed its check, and the face's effect, alloys with In or more Al, other substrates and the gaps are unchecked.", "properties": {"barrier for electrons": {"bar": "met", "least_change_taken_as_resolved": "0.2 eV"}}, "failed": {"barrier for holes": "an error in a change of 0.133 eV, against a bar of 0.06 and 0.125 for predicting no change"}}, "warnings": "An alloy is one small ordered cell, the interfaces are undoped, and the atoms don't vibrate. Whether a layer could be grown, or would relax its strain, separate or take another structure, is untested.", "definitions": "The barrier for electrons is the second layer's conduction edge less the first's, and that for holes is the first's valence edge less the second's. Of the four methods, the last is the result, and the only one that the check against measurements speaks of. The substrate only sets the lattice in the plane. Strain is positive under tension, against a lattice that in an alloy is interpolated linearly between calculated ones.", "barriers_from_the_first_layer_into_the_second_eV": {"r²SCAN": {"electrons": 0.258, "holes": 0.259}, "HSE06": {"electrons": 0.284, "holes": 0.273}, "dielectric-dependent hybrid": {"electrons": 0.316, "holes": 0.316}, "that hybrid with spin–orbit coupling": {"electrons": 0.315, "holes": 0.316}}, "calculated_alignment": "straddling (type I)", "layers": [{"material": "β-Al₁.₅In₀.₂₅Ga₀.₂₅O₃", "is_an_ordered_model_of_an_alloy": true, "strains_along_the_cell_vectors_in_the_plane_percent": [-1.76, -1.57], "principal_strains_in_the_plane_percent": [-1.76, -1.57], "strain_along_the_growth_percent": 1.38, "mean_bonds_A": {"In–O": 2.116, "Al–O": 1.932, "Al–O in tetrahedra": 1.772, "Ga–O in tetrahedra": 1.816}, "electronic_permittivity_r2scan": 3.2, "share_of_exact_exchange": 0.312, "orbitals_of_the_edges_r2scan": {"valence": {"O 2p": 0.978, "Al 3p": 0.012}, "conduction": {"O 2s": 0.275, "O 2p": 0.127, "In 5s": 0.221, "In 5p": 0.007, "Al 3s": 0.188, "Al 3p": 0.021, "Ga 4s": 0.153, "Ga 4p": 0.008}}, "gap_eV": {"r²SCAN": 3.934, "HSE06": 5.027, "dielectric-dependent hybrid": 6.41, "that hybrid with spin–orbit coupling": 6.411}, "structure_before_relaxing_A": {"symbols": ["O", "O", "O", "O", "O", "O", "O", "O", "O", "O", "O", "O", "In", "Al", "Al", "Al", "Al", "Ga", "Al", "Al"], "cell": [[14.325153, 0.0, 0.0], [0.0, 2.942, 0.0], [3.412067, 0.0, 4.661628]], "positions": [[3.21867, 0.0, 1.011573], [10.381247, 1.471, 1.011573], [12.712158, 0.0, 1.025558], [5.549581, 1.471, 1.025558], [8.009474, 0.0, 1.235331], [15.17205, 1.471, 1.235331], [9.727746, 0.0, 3.426296], [2.56517, 1.471, 3.426296], [5.025063, 0.0, 3.636069], [12.187639, 1.471, 3.636069], [14.51855, 0.0, 3.650054], [7.355974, 1.471, 3.650054], [4.891025, 0.0, 0.02797], [12.053601, 1.471, 0.02797], [12.846196, 0.0, 4.633658], [5.683619, 1.471, 4.633658], [14.349535, 0.0, 1.794727], [7.186959, 1.471, 1.794727], [3.387685, 0.0, 2.866901], [10.550262, 1.471, 2.866901]]}, "structure_after_relaxing_A": {"symbols": ["O", "O", "O", "O", "O", "O", "O", "O", "O", "O", "O", "O", "In", "Al", "Al", "Al", "Al", "Ga", "Al", "Al"], "cell": [[14.325153, 0.0, 0.0], [0.0, 2.942, 0.0], [3.357402, 0.0, 4.678656]], "positions": [[3.023853, -0.0, 1.105648], [10.438927, 1.471, 0.951302], [12.700548, -0.0, 0.987847], [5.5635, 1.471, 1.273495], [8.122055, 0.0, 1.16747], [15.038643, 1.471, 1.295375], [9.903489, 0.0, 3.278154], [2.495499, 1.471, 3.442829], [4.809213, -0.0, 3.786189], [12.219195, 1.471, 3.635483], [14.493565, 0.0, 3.630513], [7.14259, 1.471, 3.645956], [4.929298, 0.0, -0.007446], [12.076439, 1.471, -0.038529], [12.87749, 0.0, 4.621354], [5.462797, 1.471, 4.740333], [14.260001, -0.0, 1.830876], [7.270839, 1.471, 1.814574], [3.289049, -0.0, 2.892416], [10.708564, 1.471, 2.732721]]}}, {"material": "β-Al₁.₅Ga₀.₅O₃", "is_an_ordered_model_of_an_alloy": true, "strains_along_the_cell_vectors_in_the_plane_percent": [0.0, 0.0], "principal_strains_in_the_plane_percent": [0.0, 0.0], "strain_along_the_growth_percent": -0.07, "mean_bonds_A": {"Al–O": 1.928, "Al–O in tetrahedra": 1.771, "Ga–O in tetrahedra": 1.837}, "electronic_permittivity_r2scan": 3.16, "share_of_exact_exchange": 0.317, "orbitals_of_the_edges_r2scan": {"valence": {"O 2p": 0.98, "Al 3p": 0.01}, "conduction": {"O 2s": 0.3, "O 2p": 0.085, "Al 3s": 0.257, "Al 3p": 0.016, "Ga 4s": 0.339}}, "gap_eV": {"r²SCAN": 4.451, "HSE06": 5.583, "dielectric-dependent hybrid": 7.043, "that hybrid with spin–orbit coupling": 7.043}, "structure_before_relaxing_A": {"symbols": ["O", "O", "O", "O", "O", "O", "O", "O", "O", "O", "O", "O", "Al", "Al", "Al", "Al", "Al", "Ga", "Al", "Ga"], "cell": [[14.325153, 0.0, 0.0], [0.0, 2.942, 0.0], [3.343891, 0.0, 4.57529]], "positions": [[3.203876, 0.0, 0.992838], [10.366453, 1.471, 0.992838], [12.697159, 0.0, 1.006564], [5.534582, 1.471, 1.006564], [7.991407, 0.0, 1.212452], [15.153984, 1.471, 1.212452], [9.677637, 0.0, 3.362838], [2.515061, 1.471, 3.362838], [4.971885, 0.0, 3.568726], [12.134462, 1.471, 3.568726], [14.465169, 0.0, 3.582452], [7.302592, 1.471, 3.582452], [4.890615, 0.0, 0.027452], [12.053192, 1.471, 0.027452], [12.778429, 0.0, 4.547839], [5.615852, 1.471, 4.547839], [14.323288, 0.0, 1.761487], [7.160711, 1.471, 1.761487], [3.345757, 0.0, 2.813804], [10.508333, 1.471, 2.813804]]}, "structure_after_relaxing_A": {"symbols": ["O", "O", "O", "O", "O", "O", "O", "O", "O", "O", "O", "O", "Al", "Al", "Al", "Al", "Al", "Ga", "Al", "Ga"], "cell": [[14.325153, 0.0, 0.0], [0.0, 2.942, 0.0], [3.348501, 0.0, 4.571958]], "positions": [[3.188317, -0.0, 1.02636], [10.414998, 1.471, 0.946101], [12.755932, 0.0, 0.943099], [5.495073, 1.471, 0.998273], [8.058493, 0.0, 1.163634], [15.134179, 1.471, 1.226789], [9.615161, -0.0, 3.408324], [2.539475, 1.471, 3.345169], [4.917722, -0.0, 3.628859], [12.178581, 1.471, 3.573685], [14.485337, 0.0, 3.545599], [7.258656, 1.471, 3.625858], [4.839813, -0.0, 0.031655], [12.090668, 1.471, -0.023283], [12.83384, 0.0, 4.540303], [5.582986, 1.471, 4.595241], [14.320779, -0.0, 1.751688], [7.15176, 1.471, 1.763089], [3.352875, 0.0, 2.82027], [10.521894, 1.471, 2.808869]]}}], "superlattice": {"thicknesses_A": {"β-Al₁.₅Ga₀.₅O₃": 13.7, "β-Al₁.₅In₀.₂₅Ga₀.₂₅O₃": 14.0}, "atoms_held": [1, 4, 7, 10, 13, 16, 19, 22, 25, 28, 31, 34, 37, 40, 43, 46, 49, 52, 55, 58, 61, 64, 67, 70, 73, 76, 79, 82, 85, 88, 91, 94, 97, 100, 103, 106, 109, 112, 115, 118], "structure_before_relaxing_A": {"symbols": ["O", "O", "O", "O", "O", "O", "O", "O", "O", "O", "O", "O", "O", "O", "O", "O", "O", "O", "O", "O", "O", "O", "O", "O", "O", "O", "O", "O", "O", "O", "O", "O", "O", "O", "O", "O", "Al", "Al", "Al", "Al", "Al", "Al", "Al", "Al", "Al", "Al", "Al", "Al", "Al", "Al", "Al", "Ga", "Ga", "Ga", "Al", "Al", "Al", "Ga", "Ga", "Ga", "O", "O", "O", "O", "O", "O", "O", "O", "O", "O", "O", "O", "O", "O", "O", "O", "O", "O", "O", "O", "O", "O", "O", "O", "O", "O", "O", "O", "O", "O", "O", "O", "O", "O", "O", "O", "In", "In", "In", "Al", "Al", "Al", "Al", "Al", "Al", "Al", "Al", "Al", "Al", "Al", "Al", "Ga", "Ga", "Ga", "Al", "Al", "Al", "Al", "Al", "Al"], "cell": [[14.325153, 0.0, 0.0], [0.0, 2.942, 0.0], [5.792556, 0.0, 27.751842]], "positions": [[3.188317, 0.0, 1.02636], [6.536818, 0.0, 5.598318], [9.885319, 0.0, 10.170276], [10.414998, 1.471, 0.946101], [13.763499, 1.471, 5.518059], [2.786847, 1.471, 10.090017], [12.755932, 0.0, 0.943099], [1.77928, 0.0, 5.515057], [5.127781, 0.0, 10.087015], [5.495073, 1.471, 0.998273], [8.843574, 1.471, 5.570231], [12.192075, 1.471, 10.142189], [8.058493, 0.0, 1.163634], [11.406994, 0.0, 5.735592], [14.755495, 0.0, 10.30755], [0.809026, 1.471, 1.226789], [4.157527, 1.471, 5.798747], [7.506028, 1.471, 10.370705], [9.615161, 0.0, 3.408324], [12.963662, 0.0, 7.980282], [16.312163, 0.0, 12.55224], [2.539475, 1.471, 3.345169], [5.887976, 1.471, 7.917127], [9.236477, 1.471, 12.489085], [4.917722, 0.0, 3.628859], [8.266223, 0.0, 8.200817], [11.614724, 0.0, 12.772775], [12.178581, 1.471, 3.573685], [15.527082, 1.471, 8.145643], [4.55043, 1.471, 12.717601], [14.485337, 0.0, 3.545599], [3.508685, 0.0, 8.117557], [6.857186, 0.0, 12.689515], [7.258656, 1.471, 3.625858], [10.607157, 1.471, 8.197816], [13.955658, 1.471, 12.769774], [4.839813, 0.0, 0.031655], [8.188314, 0.0, 4.603613], [11.536815, 0.0, 9.175571], [17.883224, 1.471, 27.728559], [1.114016, 1.471, 4.548675], [4.462517, 1.471, 9.120633], [12.83384, 0.0, 4.540303], [16.182341, 0.0, 9.112261], [5.205689, 0.0, 13.684219], [5.582986, 1.471, 4.595241], [8.931487, 1.471, 9.167199], [12.279988, 1.471, 13.739157], [14.320779, 0.0, 1.751688], [3.344127, 0.0, 6.323646], [6.692628, 0.0, 10.895604], [7.15176, 1.471, 1.763089], [10.500261, 1.471, 6.335047], [13.848762, 1.471, 10.907005], [3.352875, 0.0, 2.82027], [6.701376, 0.0, 7.392228], [10.049877, 0.0, 11.964186], [10.521894, 1.471, 2.808869], [13.870395, 1.471, 7.380827], [2.893743, 1.471, 11.952785], [13.069356, 0.0, 14.821522], [16.426758, 0.0, 19.500178], [5.459007, 0.0, 24.178834], [6.159277, 1.471, 14.667176], [9.516679, 1.471, 19.345832], [12.874081, 1.471, 24.024488], [8.420898, 0.0, 14.703721], [11.7783, 0.0, 19.382377], [15.135702, 0.0, 24.061033], [15.609003, 1.471, 14.989369], [4.641252, 1.471, 19.668025], [7.998654, 1.471, 24.346681], [3.842405, 0.0, 14.883344], [7.199807, 0.0, 19.562], [10.557209, 0.0, 24.240656], [10.758993, 1.471, 15.011249], [14.116395, 1.471, 19.689905], [17.473797, 1.471, 24.368561], [5.623839, 0.0, 16.994028], [8.981241, 0.0, 21.672684], [12.338643, 0.0, 26.35134], [12.541002, 1.471, 17.158703], [15.898404, 1.471, 21.837359], [19.255806, 1.471, 26.516015], [14.854716, 0.0, 17.502063], [18.212118, 0.0, 22.180719], [7.244367, 0.0, 26.859375], [7.939545, 1.471, 17.351357], [11.296947, 1.471, 22.030013], [14.654349, 1.471, 26.708669], [10.213915, 0.0, 17.346387], [13.571317, 0.0, 22.025043], [16.928719, 0.0, 26.703699], [17.188093, 1.471, 17.36183], [6.220342, 1.471, 22.040486], [9.577744, 1.471, 26.719142], [14.974801, 0.0, 13.708428], [4.00705, 0.0, 18.387084], [7.364452, 0.0, 23.06574], [7.796789, 1.471, 13.677345], [11.154191, 1.471, 18.356001], [14.511593, 1.471, 23.034657], [8.59784, 0.0, 18.337228], [11.955242, 0.0, 23.015884], [15.312644, 0.0, 27.69454], [15.5083, 1.471, 18.456207], [18.865702, 1.471, 23.134863], [2.105395, 1.471, 0.061677], [9.980351, 0.0, 15.54675], [13.337753, 0.0, 20.225406], [16.695155, 0.0, 24.904062], [17.316342, 1.471, 15.530448], [6.348591, 1.471, 20.209104], [9.705993, 1.471, 24.88776], [13.334552, 0.0, 16.60829], [16.691954, 0.0, 21.286946], [5.724203, 0.0, 25.965602], [6.428914, 1.471, 16.448595], [9.786316, 1.471, 21.127251], [13.143718, 1.471, 25.805907]]}, "structure_after_relaxing_A": {"symbols": ["O", "O", "O", "O", "O", "O", "O", "O", "O", "O", "O", "O", "O", "O", "O", "O", "O", "O", "O", "O", "O", "O", "O", "O", "O", "O", "O", "O", "O", "O", "O", "O", "O", "O", "O", "O", "Al", "Al", "Al", "Al", "Al", "Al", "Al", "Al", "Al", "Al", "Al", "Al", "Al", "Al", "Al", "Ga", "Ga", "Ga", "Al", "Al", "Al", "Ga", "Ga", "Ga", "O", "O", "O", "O", "O", "O", "O", "O", "O", "O", "O", "O", "O", "O", "O", "O", "O", "O", "O", "O", "O", "O", "O", "O", "O", "O", "O", "O", "O", "O", "O", "O", "O", "O", "O", "O", "In", "In", "In", "Al", "Al", "Al", "Al", "Al", "Al", "Al", "Al", "Al", "Al", "Al", "Al", "Ga", "Ga", "Ga", "Al", "Al", "Al", "Al", "Al", "Al"], "cell": [[14.325153, 0.0, 0.0], [0.0, 2.942, 0.0], [5.792556, 0.0, 27.751842]], "positions": [[3.209482, 0.0, 0.99283], [6.536818, 0.0, 5.598318], [9.871807, -0.0, 10.169286], [10.379185, 1.471, 0.907714], [13.763499, 1.471, 5.518059], [2.804197, 1.471, 10.044709], [12.726904, 0.0, 0.92426], [1.77928, 0.0, 5.515057], [5.111628, -0.0, 10.109401], [5.543328, 1.471, 0.939927], [8.843574, 1.471, 5.570231], [12.163434, 1.471, 10.121637], [8.062022, 0.0, 1.153415], [11.406994, 0.0, 5.735592], [14.767625, -0.0, 10.324566], [0.802902, 1.471, 1.221045], [4.157527, 1.471, 5.798747], [7.492795, 1.471, 10.370653], [9.612618, 0.0, 3.399829], [12.963662, 0.0, 7.980282], [16.556372, 0.0, 12.457426], [2.539438, 1.471, 3.335098], [5.887976, 1.471, 7.917127], [9.216058, 1.471, 12.490279], [4.911445, 0.0, 3.614908], [8.266223, 0.0, 8.200817], [11.521412, -0.0, 12.838696], [12.162545, 1.471, 3.565755], [15.527082, 1.471, 8.145643], [4.692886, 1.471, 12.745426], [14.477281, 0.0, 3.537355], [3.508685, 0.0, 8.117557], [6.915434, 0.0, 12.711562], [7.255424, 1.471, 3.622834], [10.607157, 1.471, 8.197816], [13.767279, 1.471, 12.694128], [4.88805, 0.0, -0.01635], [8.188314, 0.0, 4.603613], [11.518821, 0.0, 9.157466], [17.847188, 1.471, 27.698601], [1.114016, 1.471, 4.548675], [4.461472, 1.471, 9.09303], [12.82694, 0.0, 4.523408], [16.182341, 0.0, 9.112261], [5.303811, -0.0, 13.735838], [5.577023, 1.471, 4.580514], [8.931487, 1.471, 9.167199], [12.157126, 1.471, 13.807253], [14.302966, 0.0, 1.729821], [3.344127, 0.0, 6.323646], [6.690895, -0.0, 10.918669], [7.17156, 1.471, 1.756771], [10.500261, 1.471, 6.335047], [13.817942, 1.471, 10.849822], [3.345266, 0.0, 2.790073], [6.701376, 0.0, 7.392228], [10.015487, -0.0, 11.964545], [10.510608, 1.471, 2.771133], [13.870395, 1.471, 7.380827], [3.112811, 1.471, 11.864518], [13.053534, -0.0, 14.852916], [16.426758, 0.0, 19.500178], [5.472971, 0.0, 24.177417], [6.209771, 1.471, 14.715411], [9.516679, 1.471, 19.345832], [12.856156, 1.471, 24.074356], [8.46127, 0.0, 14.718496], [11.7783, 0.0, 19.382377], [15.153416, 0.0, 24.0384], [15.588096, 1.471, 15.007506], [4.641252, 1.471, 19.668025], [8.030055, 1.471, 24.368034], [3.86534, -0.0, 14.916444], [7.199807, 0.0, 19.562], [10.54389, 0.0, 24.222272], [10.769514, 1.471, 15.024348], [14.116395, 1.471, 19.689905], [17.487234, 1.471, 24.370755], [5.640431, -0.0, 17.02151], [8.981241, 0.0, 21.672684], [12.117932, -0.0, 26.455215], [12.543369, 1.471, 17.168853], [15.898404, 1.471, 21.837359], [19.273664, 1.471, 26.508928], [14.861956, -0.0, 17.511825], [18.212118, 0.0, 22.180719], [7.324451, 0.0, 26.805388], [7.962926, 1.471, 17.361313], [11.296947, 1.471, 22.030013], [14.52764, 1.471, 26.698118], [10.22488, -0.0, 17.358015], [13.571317, 0.0, 22.025043], [16.875399, -0.0, 26.68673], [17.189477, 1.471, 17.362884], [6.220342, 1.471, 22.040486], [9.752362, 1.471, 26.783702], [14.917041, -0.0, 13.734197], [4.00705, 0.0, 18.387084], [7.380038, -0.0, 23.08392], [7.843228, 1.471, 13.711577], [11.154191, 1.471, 18.356001], [14.514152, 1.471, 23.06068], [8.606806, -0.0, 18.356295], [11.955242, 0.0, 23.015884], [15.228606, -0.0, 27.659028], [15.51524, 1.471, 18.468622], [18.865702, 1.471, 23.134863], [2.221824, 1.471, -0.011113], [10.003425, -0.0, 15.57181], [13.337753, 0.0, 20.225406], [16.697295, 0.0, 24.88629], [17.3015, 1.471, 15.529365], [6.348591, 1.471, 20.209104], [9.740676, 1.471, 24.934271], [13.34191, -0.0, 16.635898], [16.691954, 0.0, 21.286946], [5.753242, 0.0, 25.962704], [6.443975, 1.471, 16.49487], [9.786316, 1.471, 21.127251], [12.954765, 1.471, 25.89362]]}}, "run_times": ["r²SCAN relaxation of a strained layer in the DFT code, 2 runs (20 atoms): 25 to 32 s each on 16 vCPUs (AMD EPYC, Intel Xeon).", "r²SCAN bands and permittivity of a strained layer in the DFT code, 2 runs (20 atoms): 36 to 74 s each on 16 vCPUs (AMD EPYC, Intel Xeon).", "r²SCAN, HSE06, dielectric-dependent hybrid and spin–orbit levels of a strained layer in the DFT code, 2 runs (20 atoms): 84 to 103 s each on 16 vCPUs (AMD EPYC).", "r²SCAN relaxation of the superlattice (120 atoms): 44 s on 16 vCPUs (AMD EPYC)."]}